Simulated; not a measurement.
{"formula": "Cu2MgO4", "space_group": "I4_1/a", "property": "point defect", "of": {"defect": "Dy on Cu's site"}, "method": {"name": "r²SCAN supercell at one k-point, searched from several starting structures in PBEsol, corrected for its size, and set against HSE06's band edges, with the 4f electrons of Dy held in the core, as many as Dy³⁺ has", "program": "VASP 6.6.1, with our DFT code for the band edges and the permittivity, and pydefect 0.10.1 for the correction", "known_error": "This sort of defect wasn't checked systematically, but donors' levels deeper than 0.1 eV were 0.4 eV from measured ones on average, and anion vacancies' 0.6 eV; any level at which the 4f shell of Dy gains or loses an electron is missing, and so is any charge that needs one; formation energies were 0.5 eV off for Schottky and Frenkel pairs, nearly all in halides, and a like calculation of neutral oxygen vacancies was 0.8 eV off."}, "notes": ["Charges from +2 to −2 were calculated, in a supercell of 84 atoms whose images lie 9.7 Å apart. There, at one mean-value k-point, away from Γ, VASP relaxed 14 defect structures with PBEsol, and then, with r²SCAN, the best at each charge that the defect held. A relaxation stops, often at its first step in the second functional, once it is predicted to gain under 4 meV more in the first or 8 meV in the second, and that gain is counted. One that runs out of steps may have up to 50 meV left. The size correction (after Kumagai and Oba) uses a static permittivity of 11 to 24 by axis.", "The 4f electrons of Dy are held in the core, so any band edge, level or trapping that they would bring is left out.", "An electron that might trap itself beside it wasn't sought. This Dy has no valence electron left to give once the defect's charge is 0, so at +2 the further holes are on the host's atoms. Only the nearest neighbours are listed, so longer bonds may be left out.", "The remaining notes are on the crystal's structure and ground state.", "In our tests on oxides and fluorides of Cu or Ag that is beyond divalent, the gap in r²SCAN was typically 45 to 65% narrower than HSE06's, which may itself be too wide."], "caution": "Some of these results are doubtful; see the notes after them.", "values": {"stable_charges": null, "transition_levels": null, "formation_energy_with_fermi_level_at_valence_band_top_eV": null, "formation_energy_with_fermi_level_in_mid_gap_eV": null}, "structure": {"origin_choice": 2, "cell": {"a": 5.368, "c": 9.313}, "sites": [["Cu", "8c", 0, 0, 0], ["Mg", "4b", 0, 0.25, 0.625], ["O", "16f", 0.1569, 0.0468, 0.8272]], "relaxed_in": "r²SCAN", "starting_structure": "a calculated one from the Materials Project"}, "ground_state": {"method": "r²SCAN", "program": "our DFT code", "energy_above_hull_meV_per_atom": 12, "magnetic_order": "none"}, "notes_on_the_results": {"notes": ["The band edges are HSE06's, by our DFT code, 2.1 eV apart. Aligned by the mean electrostatic potential, HSE06's valence-band top lies 0.93 eV below r²SCAN's, and its conduction-band bottom 0.33 eV above r²SCAN's, whose gap is 0.86 eV with the supercell's settings. Unless it is said below, a deep level stays put while those edges move, so its depth changes by that edge's shift.", "The defect's levels aren't settled, since the search for a trapped hole found only one that has at most a quarter of its orbital on any one atom, and whose depth this method can't give. Such a carrier can still be a small polaron that one atom shares with its neighbours. By r²SCAN or r²SCAN+rVV10, with the self-interaction taken out, most that we examined had over two thirds of their orbital on seven atoms.", "What follows is what came out all the same, and none of it is settled. As the Fermi level rises through the gap, the defect's charge goes from +2 to 0. (+2/0) isn't settled: at a charge of +1, its electron might trap itself in so polar a crystal, and no distortion that would trap it was calculated. Whatever that state's energy, the charges +2 and 0 cross 0.60 eV above the valence-band top and 1.52 eV below the conduction-band bottom. The charge of 0 may not be stable at all, since the state at a charge of +1 may lie lower.", "At a charge of 0, it has 6 O at 2.13 to 2.50 Å, where Cu had 4 O at 1.83 Å. At a charge of +2, it has 5 O at 2.02 to 2.26 Å, where Cu had 4 O at 1.83 Å, and lies 0.7 Å off the site, and one O atom has moved 0.9 Å off its site, and two O have formed a bond of 1.53 Å.", "Formation energy, not settled: 3.78 eV with the Fermi level in mid-gap (2.58 eV at the valence-band top and 3.78 eV at the conduction-band bottom), with chemical potentials, counted from the elements at 0 K, of −10.40 eV for Dy and −1.56 eV for Cu, in equilibrium with solid Cu₃O₄ (structure by analogy) and solid DyCu₂O₄ from the Materials Project. By these energies the crystal can't form from O₂ at 1000 K and 1 bar (−1.10 eV for O), so, of the growths that its competing phases allow, the one that needs the least of that gas is taken, whether or not it is the best. These energies put the crystal 10 meV per atom above its competing phases of other formulas, which is within the functional's error, so it is taken as level with them, which narrows the chemical potentials' range or fixes them.", "These further numbers aren't settled. A state at a charge of +1 isn't counted, since a carrier might trap itself more deeply. If it is counted, then by r²SCAN's own states, at +2, +1 and 0, the metastable (+2/+1) lies 0.97 eV below the conduction-band bottom. A carrier in a wide orbital is counted from its band edge there, and moves with it from r²SCAN to HSE06. The energy of a hole in a wide orbital depends on the cell. At its one k-point, the perfect crystal's highest filled level lies 0.07 eV below the valence-band top. At a charge of +1 the search for a trapped hole found one that is bound by 0.36 eV, but only 22% of it lies on its leading atom. The distortion that traps the hole costs 0.19 eV, so that its light would peak at 1.57 eV.", "The remaining notes are on the crystal's structure and ground state.", "The crystal's relaxation moved far from the starting structure."]}, "run_times": {"this_property": ["Our DFT code, r²SCAN single point (14 atoms, 75 k-points): 6 s on 4 vCPUs (AMD EPYC).", "Our DFT code, HSE06 single point with band energies (14 atoms, 5×5×5 k-mesh, bands at 1 k-point): 52 s on 16 vCPUs (AMD EPYC).", "Our DFT code, r²SCAN single point with band energies (14 atoms, 128 k-points, bands at 4 k-points): 9 s on 4 vCPUs (AMD EPYC).", "Our DFT code, r²SCAN DFPT Γ-point phonons, permittivity and Born charges with their ground state (14 atoms, 6×6×6 k-mesh, further k-points of its own for the field's response): 41 s on 16 vCPUs (AMD EPYC).", "pydefect, finite-size charge corrections, 20 runs: 2 to 7 s each on 4 vCPUs (AMD EPYC), summing to 64 s.", "Its runs, timed or not, include those on the perfect crystal, and any on an element, but not those behind its hull of competing phases."]}}